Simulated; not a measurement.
{"material": "amorphous SiO₂/largely crystalline HfO₂ with an oxide layer of 75% Zr and 25% B", "family": "dipole layers between amorphous silica and largely crystalline hafnia", "design": {"dopant": "B", "codopant": "Zr", "share": 75}, "added_cations_1e14_per_cm2": {"B": 1.81, "Zr": 5.44}, "method": "Learned potentials made this structure. NEP89 quenched the two films, and PET-MAD relaxed them, and then, with every mass set to 25 u, melted the middle of the stack at 5000 K, held it at 3200 K for 4.5 ps, cooled it to 1400 K in 9 ps and then to 100 K, and relaxed it. r²SCAN at 500 eV (PAW, Γ point, dipole correction) then relaxed it for up to 12 steps, towards 0.12 eV/Å. Atoms tagged 0 stayed where the potentials put them, and those tagged 2 moved as one body. The undoped stacks' and crystalline oxides' values were calculated beforehand in the DFT code, with the same PAW files. A threshold shift is the vacuum step of a blank, which is the same stack with a layer of HfO₂, less this stack's.", "check_against_measurements": "This method missed its check: for six elements, differences between mean shifts were 0.32 V off, where 0.25 was allowed and predicting no change gives 0.44. That supports a large change's direction, and not its size. The other quantities are unchecked. No measured shift was compared for B. No measured shift was compared for Zr.", "limits": "There is no silicon channel, gate metal or fixed charge, and the layer was put at the interface by hand. The potentials have no explicit long-range electrostatics. PET-MAD's energies favour large dipoles more than r²SCAN's do, so it probably exaggerates differences between layers. The slab's free faces can set its gap. The melt's height is fixed by an assumed volume for each oxide, which the added thickness mostly repeats.", "note": "This is one small glass. Its step scatters from glass to glass by 0.6 to 1.2 V, depending on the layer, so only the mean of many is a prediction. A state's shares are as the DFT code divides it among the atoms, and another division would give other shares.", "zero_of_the_shifts": "The blank only adds HfO₂ to HfO₂, which should shift nothing, yet its vacuum step lies 0.26 ± 0.05 V from that of the stack with no layer, for an unknown cause. So the zero of these shifts is unsure by about that much, and those from the blank were mostly more negative than the measured ones. This layer's mean shift is negative from the blank and positive from the stack with no layer, so the calculation doesn't show which way it moves a threshold.", "threshold_shift_of_all_cells_V": {"mean": -0.106, "standard_error": 0.074, "cells": 128, "mean_from_the_stack_with_no_layer": 0.158}, "r2SCAN": {"vacuum_step_hafnia_less_silica_eV": -1.684, "slab_gap_eV": 4.168, "highest_filled_state_shares": {"O": 0.95, "Si": 0.0, "Hf": 0.05, "Zr": 0.0, "B": 0.0}, "lowest_empty_state_shares": {"O": 0.37, "Si": 0.0, "Hf": 0.3, "Zr": 0.32, "B": 0.0}, "threshold_shift_V": 0.295, "largest_force_left_eV_per_angstrom": 0.099, "dopants": {"B": {"effective_coordination_number": 2.97, "oxygen_bond_angstrom": 1.365, "share_of_its_oxygens_on_Si": 0.33, "share_of_its_oxygens_on_Hf": 0.5}, "Zr": {"effective_coordination_number": 4.87, "oxygen_bond_angstrom": 2.055, "share_of_its_oxygens_on_Si": 0.33, "share_of_its_oxygens_on_Hf": 0.5}}, "Si_O_Si_bridges": 43, "oxygens_on_one_Si": 10, "O_O_bonds": 0}, "structure_from_the_learned_potentials": {"cell_angstrom": [10.5, 10.5, 29.0], "elements": "O O O Si O O Si Si O O O O O O Si O O Si Si O O O Si O O Si Si Si Si O O O Si Si O O O O O O O O O Si O Si O O O O O O Si Si Si O Si O Si O Si O O Si O Si Si O O O O O O O Hf O O O Hf O O O Hf O O O O Hf Hf Hf O Hf Hf Hf O Hf Hf O Hf O Hf Hf O O O Hf Hf O O O O O Hf O O O Hf O O O Hf Hf O Hf O Hf Hf O O O O O O O O O Hf O O O O O O O O O O Zr O O O O Zr Zr B O Zr O Zr O Zr O O B O O O", "tags": "00101011101100111000011000001111010101111000110011001100011111110000110021212221121112122211212111211121221221111212221222212111111222112222121211111111111111111111111", "positions_angstrom": [[1.993, 1.491, 8.937], [4.124, 2.274, 7.54], [6.399, 8.352, 14.7], [9.264, 4.665, 6.016], [8.582, 8.839, 10.032], [5.684, 2.677, 5.509], [4.657, 10.059, 9.627], [3.713, 4.184, 11.22], [8.356, 0.788, 10.483], [8.797, 4.752, 7.571], [0.816, 1.612, 13.3], [0.948, 5.908, 9.992], [2.145, 7.383, 8.001], [10.11, 0.345, 8.693], [6.418, 5.447, 10.698], [1.166, 9.79, 12.024], [3.4, 3.614, 9.755], [0.971, 0.713, 7.93], [4.201, 2.12, 5.935], [4.209, 0.537, 5.573], [8.827, 8.846, 6.026], [4.233, 2.935, 12.107], [8.729, 10.266, 9.285], [0.707, 1.694, 6.647], [6.186, 9.282, 6.005], [2.077, 8.446, 6.768], [9.853, 7.606, 6.336], [4.667, 9.713, 6.393], [5.244, 1.74, 11.654], [7.455, 8.676, 12.364], [6.67, 2.445, 11.405], [6.687, 4.666, 9.282], [0.854, 7.152, 8.965], [10.201, 6.431, 14.074], [7.365, 2.613, 7.64], [4.838, 5.325, 11.055], [4.688, 10.034, 7.982], [3.286, 9.436, 10.233], [2.39, 7.435, 11.674], [0.84, 8.485, 9.896], [5.385, 0.778, 12.976], [10.065, 7.369, 7.962], [2.804, 2.816, 5.362], [7.881, 3.848, 8.558], [4.739, 1.064, 10.267], [8.259, 2.299, 11.021], [1.689, 9.894, 7.372], [1.978, 3.761, 7.639], [0.216, 6.234, 12.543], [6.817, 6.96, 10.398], [3.549, 8.567, 6.092], [7.71, 10.076, 8.029], [7.812, 8.604, 13.93], [1.476, 6.096, 11.546], [2.926, 2.761, 8.508], [8.186, 3.61, 5.343], [1.425, 3.113, 6.253], [5.948, 9.332, 10.256], [1.503, 0.16, 13.35], [0.862, 7.114, 14.992], [7.2, 8.456, 10.793], [10.195, 1.758, 16.132], [8.993, 2.79, 12.364], [1.974, 8.86, 10.98], [9.304, 6.249, 5.6], [7.235, 2.443, 6.018], [7.643, 9.903, 6.418], [7.726, 0.898, 5.727], [8.741, 3.241, 9.786], [2.379, 4.802, 11.918], [0.268, 4.088, 5.683], [0.856, 7.983, 5.784], [8.417, 4.738, 23.604], [9.798, 8.192, 20.04], [1.872, 2.985, 23.228], [4.417, 10.173, 17.836], [8.414, 1.238, 23.6], [0.401, 9.986, 21.843], [9.787, 8.235, 22.13], [4.024, 4.626, 20.031], [1.997, 0.182, 17.37], [0.399, 2.987, 21.841], [3.003, 6.604, 19.466], [2.162, 8.417, 19.39], [3.575, 5.762, 17.762], [3.124, 9.993, 21.645], [7.008, 9.433, 19.248], [1.873, 9.986, 23.231], [1.873, 6.484, 23.224], [7.124, 6.485, 23.232], [6.43, 5.411, 18.866], [5.034, 3.898, 18.389], [4.539, 8.238, 22.127], [3.05, 10.193, 19.456], [3.167, 8.238, 23.597], [0.32, 1.205, 18.038], [6.486, 7.392, 19.247], [5.316, 2.134, 17.188], [7.12, 2.985, 23.229], [0.273, 3.081, 18.683], [8.614, 3.109, 19.3], [2.072, 3.32, 19.737], [0.724, 1.237, 23.657], [1.751, 1.205, 19.682], [3.167, 4.735, 23.595], [9.787, 1.236, 22.129], [3.559, 1.356, 16.61], [5.976, 8.239, 23.657], [5.649, 2.985, 21.839], [1.581, 4.557, 15.512], [8.327, 1.194, 18.009], [9.664, 4.869, 14.424], [6.133, 0.816, 18.494], [3.126, 6.487, 21.641], [0.954, 6.93, 17.544], [5.652, 6.487, 21.842], [4.534, 1.235, 22.129], [0.726, 4.738, 23.654], [8.481, 6.9, 18.138], [8.375, 9.986, 21.646], [7.122, 9.986, 23.229], [9.785, 4.736, 22.13], [8.417, 8.236, 23.602], [7.433, 5.571, 17.0], [0.726, 8.233, 23.655], [10.24, 6.464, 19.087], [8.905, 9.868, 19.43], [6.587, 2.744, 19.268], [9.392, 4.829, 20.016], [9.611, 1.184, 20.0], [6.005, 7.479, 17.361], [8.374, 6.486, 21.646], [0.402, 6.485, 21.835], [5.975, 4.736, 23.654], [4.634, 0.958, 19.988], [1.453, 5.3, 19.688], [4.538, 4.736, 22.125], [5.973, 1.235, 23.655], [3.12, 2.981, 21.642], [3.166, 1.237, 23.605], [3.109, 8.239, 16.191], [8.371, 2.989, 21.645], [4.683, 7.921, 19.944], [5.653, 9.987, 21.836], [4.423, 0.18, 15.099], [10.13, 9.732, 17.785], [7.563, 2.506, 14.807], [7.964, 4.046, 13.573], [3.118, 0.289, 13.133], [8.483, 9.966, 14.522], [7.259, 4.999, 11.998], [8.445, 4.046, 17.504], [0.717, 2.923, 14.803], [8.175, 0.955, 15.8], [5.49, 5.27, 15.347], [6.662, 10.348, 16.644], [5.221, 8.935, 16.158], [6.806, 5.426, 14.89], [1.183, 8.821, 16.404], [8.871, 7.365, 14.186], [2.607, 6.088, 16.018], [2.471, 2.193, 15.299], [5.588, 4.615, 16.576], [4.305, 0.418, 13.737], [4.337, 5.785, 14.924], [1.128, 9.889, 14.74], [3.132, 2.929, 18.11]]}, "structure_after_r2SCAN": {"cell_angstrom": [10.5, 10.5, 29.0], "elements": "O O O Si O O Si Si O O O O O O Si O O Si Si O O O Si O O Si Si Si Si O O O Si Si O O O O O O O O O Si O Si O O O O O O Si Si Si O Si O Si O Si O O Si O Si Si O O O O O O O Hf O O O Hf O O O Hf O O O O Hf Hf Hf O Hf Hf Hf O Hf Hf O Hf O Hf Hf O O O Hf Hf O O O O O Hf O O O Hf O O O Hf Hf O Hf O Hf Hf O O O O O O O O O Hf O O O O O O O O O O Zr O O O O Zr Zr B O Zr O Zr O Zr O O B O O O", "tags": "00101011101100111000011000001111010101111000110011001100011111110000110021212221121112122211212111211121221221111212221222212111111222112222121211111111111111111111111", "positions_angstrom": [[1.993, 1.491, 8.937], [4.124, 2.274, 7.54], [6.545, 8.228, 14.592], [9.264, 4.665, 6.016], [8.625, 8.796, 9.968], [5.684, 2.677, 5.509], [4.705, 10.045, 9.618], [3.78, 4.128, 11.216], [8.354, 0.744, 10.478], [8.797, 4.752, 7.571], [0.946, 1.501, 13.258], [0.959, 5.88, 9.957], [2.145, 7.383, 8.001], [10.11, 0.345, 8.693], [6.468, 5.419, 10.702], [1.237, 9.674, 12.042], [3.474, 3.601, 9.736], [0.971, 0.713, 7.93], [4.201, 2.12, 5.935], [4.209, 0.537, 5.573], [8.827, 8.846, 6.026], [4.291, 2.87, 12.098], [8.74, 10.244, 9.267], [0.707, 1.694, 6.647], [6.186, 9.282, 6.005], [2.077, 8.446, 6.768], [9.853, 7.606, 6.336], [4.667, 9.713, 6.393], [5.336, 1.709, 11.639], [7.568, 8.593, 12.283], [6.762, 2.453, 11.456], [6.678, 4.621, 9.292], [0.854, 7.152, 8.965], [10.314, 6.337, 14.046], [7.365, 2.613, 7.64], [4.911, 5.268, 11.129], [4.688, 10.034, 7.982], [3.336, 9.43, 10.236], [2.465, 7.354, 11.604], [0.87, 8.472, 9.901], [5.493, 0.707, 12.923], [10.065, 7.369, 7.962], [2.804, 2.816, 5.362], [7.881, 3.848, 8.558], [4.844, 1.05, 10.244], [8.334, 2.266, 10.983], [1.689, 9.894, 7.372], [1.978, 3.761, 7.639], [0.295, 6.14, 12.511], [6.822, 6.926, 10.332], [3.549, 8.567, 6.092], [7.71, 10.076, 8.029], [7.949, 8.521, 13.837], [1.537, 6.026, 11.49], [2.926, 2.761, 8.508], [8.186, 3.61, 5.343], [1.425, 3.113, 6.253], [5.991, 9.296, 10.234], [1.626, 0.045, 13.342], [0.989, 6.983, 14.964], [7.247, 8.407, 10.726], [10.343, 1.575, 16.078], [9.152, 2.735, 12.283], [2.041, 8.799, 10.959], [9.304, 6.249, 5.6], [7.235, 2.443, 6.018], [7.643, 9.903, 6.418], [7.726, 0.898, 5.727], [8.775, 3.214, 9.746], [2.426, 4.731, 11.878], [0.268, 4.088, 5.683], [0.856, 7.983, 5.784], [8.652, 4.511, 23.5], [9.997, 7.967, 19.935], [2.108, 2.758, 23.124], [4.628, 9.97, 17.748], [8.65, 1.012, 23.495], [0.636, 9.759, 21.738], [10.023, 8.008, 22.025], [4.25, 4.412, 19.924], [2.218, -0.028, 17.32], [0.634, 2.76, 21.736], [3.22, 6.382, 19.364], [2.378, 8.204, 19.324], [3.784, 5.542, 17.657], [3.359, 9.766, 21.54], [7.229, 9.212, 19.131], [2.109, 9.759, 23.126], [2.109, 6.258, 23.119], [7.359, 6.259, 23.127], [6.661, 5.203, 18.728], [5.263, 3.699, 18.273], [4.775, 8.011, 22.022], [3.265, 9.976, 19.365], [3.403, 8.011, 23.492], [0.538, 1.001, 17.956], [6.705, 7.179, 19.098], [5.53, 1.927, 17.1], [7.355, 2.758, 23.124], [0.497, 2.872, 18.581], [8.826, 2.893, 19.204], [2.3, 3.102, 19.65], [0.96, 1.01, 23.552], [1.976, 0.998, 19.608], [3.403, 4.508, 23.49], [10.022, 1.009, 22.024], [3.749, 1.166, 16.548], [6.212, 8.013, 23.552], [5.885, 2.758, 21.734], [1.761, 4.433, 15.324], [8.516, 0.971, 17.943], [9.742, 4.808, 14.44], [6.348, 0.611, 18.402], [3.361, 6.261, 21.536], [1.215, 6.711, 17.491], [5.887, 6.261, 21.737], [4.77, 1.008, 22.024], [0.962, 4.512, 23.55], [8.724, 6.655, 18.003], [8.61, 9.76, 21.541], [7.358, 9.759, 23.124], [10.021, 4.51, 22.025], [8.653, 8.009, 23.498], [7.679, 5.343, 16.859], [0.962, 8.007, 23.55], [10.459, 6.242, 18.998], [9.119, 9.658, 19.336], [6.805, 2.537, 19.175], [9.61, 4.608, 19.913], [9.849, 0.963, 19.9], [6.227, 7.278, 17.228], [8.609, 6.259, 21.542], [0.637, 6.259, 21.73], [6.21, 4.509, 23.549], [4.857, 0.744, 19.896], [1.676, 5.072, 19.609], [4.774, 4.509, 22.02], [6.209, 1.009, 23.55], [3.356, 2.755, 21.537], [3.401, 1.011, 23.5], [3.299, 8.054, 16.106], [8.607, 2.763, 21.54], [4.914, 7.679, 19.832], [5.889, 9.76, 21.731], [4.58, 0.006, 15.024], [10.353, 9.519, 17.7], [7.74, 2.417, 14.725], [8.105, 3.969, 13.48], [3.234, 0.172, 13.092], [8.606, 9.898, 14.4], [7.409, 4.998, 11.941], [8.65, 3.805, 17.394], [0.867, 2.767, 14.769], [8.327, 0.849, 15.712], [5.666, 5.121, 15.268], [6.851, 10.169, 16.542], [5.397, 8.75, 16.072], [6.966, 5.317, 14.794], [1.37, 8.644, 16.35], [9.02, 7.314, 14.131], [2.79, 5.925, 15.936], [2.588, 2.005, 15.303], [5.796, 4.41, 16.459], [4.431, 0.29, 13.679], [4.505, 5.612, 14.843], [1.273, 9.77, 14.728], [3.35, 2.724, 18.02]]}, "run_times": ["melt and quench of 2 cells with the learned potential PET-MAD, 64 runs (167 atoms): 2,121 to 6,222 s each on 4 vCPUs (AMD EPYC, Intel Xeon).", "r²SCAN relaxation, 128 runs (167 atoms): 126 to 1,137 s each on 16 vCPUs (AMD EPYC, Intel Xeon).", "HSE06 single point, 4 runs (167 atoms): 639 to 1,405 s each on 16 vCPUs (AMD EPYC, Intel Xeon)."]}